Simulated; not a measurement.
{"formula": "Ca6Pd2Bi", "space_group": "Immm", "property": "plasma frequency and Fermi velocity", "method": {"name": "r²SCAN", "program": "The DFT code and BoltzTraP2 26.3.1", "known_error": "In our tests on 28 metals, its plasma frequencies missed the measured ones by 13% in the median and were mostly too high, most of all in the magnets Fe and FeSn, at 1.7 and 2.6 times the measured."}, "notes": ["BoltzTraP2 interpolated the bands from 1245 irreducible k-points. The sums over the Fermi surface are at 300 K, without spin–orbit coupling. The plasma frequency is Drude's, unscreened. All electrons are taken to have one mean free path λ, which isn't calculated. Correlations that make electrons heavier are left out."], "structure": {"cell": {"a": 9.684, "b": 10.24, "c": 10.776}, "sites": [["Ca", "8l", 0, 0.2914, 0.2351], ["Ca", "8m", 0.1911, 0, 0.1676], ["Ca", "8n", 0.288, 0.3212, 0], ["Pd", "4g", 0, 0.1479, 0], ["Pd", "4i", 0, 0, 0.3731], ["Bi", "2b", 0, 0.5, 0.5], ["Bi", "2d", 0.5, 0, 0.5]], "relaxed_in": "r²SCAN", "starting_structure": "a calculated one from the Alexandria database"}, "values": {"plasma_frequency_eV": 2.25, "rms_fermi_velocity_1e5_m_per_s": 3.07, "resistivity_times_mean_free_path_1e-16_ohm_m2": 34.7, "lowest_plasma_frequency_eV": 1.52, "highest_plasma_frequency_eV": 3.17, "resistivity_times_mean_free_path_along_best_axis_1e-16_ohm_m2": 21.6, "resistivity_times_mean_free_path_along_worst_axis_1e-16_ohm_m2": 55.2}, "ground_state": {"method": "r²SCAN", "program": "dft", "energy_above_hull_meV_per_atom": 59, "magnetic_order": "none"}, "notes_on_the_results": {"notes": ["The plasma frequency is 3.17 eV along b, 1.67 along a and 1.52 along c, with a root mean square of 2.25. On their own k-mesh, these sums have 0.61 states per eV and atom at the Fermi level.", "The resistivity times λ is 21.6 × 10⁻¹⁶ Ω m² along b, 45.4 along a and 55.2 along c, with a harmonic mean of 34.7."]}, "run_times": {"this_property": ["r²SCAN single point with band energies, 10 runs (18 atoms, 96 k-points): from 19 s (bands at 38 k-points) to 2.9 min (bands at 622 k-points) on 16 vCPUs (Intel Xeon), summing to 13 min.", "BoltzTraP2, band interpolation and Boltzmann transport, 5 runs (18 atoms, 8 bands): from 3 s (38 irreducible k-points) to 7 s (1,245 irreducible k-points) on 4 vCPUs (AMD EPYC), summing to 21 s.", "Together these used 3.5 vCPU-hours."]}}